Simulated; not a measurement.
{"title": "Dissociative adsorption, on bare Co(0001): H₂O dissociates at a bond to H", "sort": "dissociative adsorption", "process": "Steps of this sort occur in chemical vapour and atomic layer deposition. These molecules and this surface are one of many combinations that were calculated for comparison, and need not be a working process.", "equation": "H₂O → OH* + H*", "notation": "A star marks what is bound to the surface.", "surface": "bare Co(0001)", "molecules": ["H₂O, water"], "series": [{"series": "on several surfaces: H₂O dissociates at a bond to H", "what_changes": "the surface", "here": "bare Co(0001)"}, {"series": "on bare Co(0001): HY dissociates at a bond to H", "what_changes": "the molecule HY", "here": "H₂O"}], "method": {"slab": "The slab was cut from the bulk crystal, with 4 atomic layers. The lowest 2 are held at the bulk's places. The cell has r²SCAN+rVV10's own lattice constants. For this record DFT relaxed all but the 32 held atoms of the slab's 64 (Co₆₄), in a periodic cell of 9.85 by 9.85 Å at 120° (0.84 nm²) that is 22.5 Å high.", "dft": "Plane-wave PAW DFT in our DFT code, with a cutoff of 540 eV (around which the plane waves fade out), a 3×3 mesh of k-points shifted from Γ by 0.5 and 0.5 of a step, Gaussian smearing of 0.2 eV and a dipole correction. Each gas is one molecule in a box, at the same cutoff. Structures were converged on r²SCAN+rVV10's own forces, to 0.03 eV/Å unless a doubt says otherwise, by our optimiser, in which a learned potential only chooses the next point. Each energy is then a single point with a search for lower electronic states, magnetic ones included. That search keeps the metal's magnetic order.", "search": "Paths were searched with the potential PET-MAD (PET-MAD-S 1.6, learned from r²SCAN without spin), with D3(BJ) added. From 2 choices of reacting atoms it relaxed 208 poses with the bonds half made, tried to climb from 21 of them to saddles, and drove the bonds from 20 other starts, and found 39 paths, repeats included. The choices were of these sorts: over one Co atom; with the molecule's H brought to a Co atom bonded to nine Co, and its O to a Co atom bonded to nine Co. A second learned potential made 149 further searches for saddles and relaxed 200 poses of the adsorbed gas. The path that is given began as the second potential's proposal. 7 of the lowest paths were then tried in DFT. The record gives one that runs downhill from the gas if there is one, and otherwise the lowest, preferring those without side reactions. Each saddle has a negative curvature in DFT, and was followed down on both sides. A lower path, or another reaction altogether, may exist. Any barrier between the gas and the path's start wasn't searched for in DFT.", "zero_point_terms": "They are harmonic, from the vibrations of 5 atoms at and around the reacting bonds, with all the others held. Each is for r²SCAN+rVV10's own states, and needn't suit a method whose value is between others."}, "known_errors": ["This sort of step missed our check against measurements. Against 10 barriers from the gas to the dissociation of H₂, CH₄ and NH₃ on elemental metals, derived from experiments, r²SCAN+rVV10 was off by 0.34 eV on average (55% of their mean size), and too low in 9. Of 24 differences over 0.3 eV between those cases, r²SCAN+rVV10 had the right sign in 24, and was off by 0.26 eV (35%) on average. Most of the references are for a rigid face, where ours relaxes. That of H₂ on Ru is on the way in from the gas, where ours is a later saddle. No precursor was checked.", "In 97 random steps of this kind, searched with one potential, a second search with twice the tries found a path more than 0.1 eV lower, or one with no barrier, in 16, where barriers averaged 0.9 eV. Three slower ones hadn't ended, and neither search can find a mechanism that wasn't among its routes.", "On our structures, mostly of non-metals, VASP's single points repeated 133 of r²SCAN+rVV10's barriers to 0.008 eV on average (1% of their mean size), and 159 reaction energies to 0.012 eV (1%). A finer k-mesh moved such values by under 0.01 eV on average (under 1%), and by 0.17 eV at most.", "Energies are electronic ones, extrapolated to no smearing, with no zero-point, thermal or entropy terms and no spin–orbit coupling. They hold for this slab and coverage, and the slab's size wasn't varied for this case."], "reacting_bonds": {"site_and_mechanism": "with the molecule's H brought to a Co atom bonded to nine Co, and its O to a Co atom bonded to nine Co", "bonds_to_break": ["H66–O65"], "pairs_that_the_search_drew_together": ["H66–Co52", "O65–Co64"]}, "outcome": "One saddle was found on the path.", "values": [{"quantity": "barrier", "definition": "The energy of the saddle less that of the path's start.", "eV": {"r²SCAN+rVV10": 0.74, "rev-vdW-DF2": 0.93, "RPBE": 1.12}, "agreement": "The slab's 2 methods with dispersion span 0.19 eV, or 26% of r²SCAN+rVV10's value.", "zero_point_term_to_add_eV": {"r²SCAN+rVV10": -0.21}}, {"quantity": "saddle's energy from the gas", "definition": "The energy of the saddle less that of the reactants apart. It's negative where the saddle lies below the gas's level.", "eV": {"r²SCAN+rVV10": 0.2, "rev-vdW-DF2": 0.5, "RPBE": 1.08}, "zero_point_term_to_add_eV": {"r²SCAN+rVV10": -0.13}}, {"quantity": "reverse barrier", "definition": "The energy of the saddle less that of the path's end.", "eV": {"r²SCAN+rVV10": 1.65, "rev-vdW-DF2": 1.45, "RPBE": 1.36}, "agreement": "The slab's 2 methods with dispersion span 0.20 eV, or 12% of r²SCAN+rVV10's value.", "zero_point_term_to_add_eV": {"r²SCAN+rVV10": -0.1}}, {"quantity": "adsorption energy", "definition": "The energy of the path's start less that of the reactants apart. It's negative where the gas binds, before it reacts. Only places near the reacting sites were searched.", "eV": {"r²SCAN+rVV10": -0.54, "rev-vdW-DF2": -0.43, "RPBE": -0.04}, "zero_point_term_to_add_eV": {"r²SCAN+rVV10": 0.07}}, {"quantity": "reaction energy", "definition": "The energy of the path's end less that of the reactants apart. It's negative where the step releases energy. The product is the minimum in which this path ends, and may not be the lowest.", "eV": {"r²SCAN+rVV10": -1.45, "rev-vdW-DF2": -0.95, "RPBE": -0.28}, "zero_point_term_to_add_eV": {"r²SCAN+rVV10": -0.04}}], "rate_constants": {"about": "log₁₀ of rates in s⁻¹ over one saddle at one site, by harmonic transition-state theory. Each takes its method's energies, and r²SCAN+rVV10's quantum vibrations of the atoms that the zero-point terms cover, with those under 50 cm⁻¹ raised to that. The spread is that of the methods with dispersion. It isn't the whole error, since tunnelling, other paths, anharmonic motion and the other atoms' entropy are left out. None is given where a barrier is too low for the theory, or from a molecule that the method binds by under 3kT. They haven't been checked against measurements, and aren't rates of growth or etching.", "tables": [{"of": "From the gas over the saddle. It's for a free site and an ideal gas at 1 Torr, and holds while adsorbed molecules mostly desorb again. None is given where they would mostly fill the site.", "rates": [{"celsius": 100, "log10_per_second": {"r²SCAN+rVV10": 1.8, "rev-vdW-DF2": -2.3, "RPBE": -10.1}, "spread_in_decades": 4.1}, {"celsius": 200, "log10_per_second": {"r²SCAN+rVV10": 2.0, "rev-vdW-DF2": -1.2, "RPBE": -7.4}, "spread_in_decades": 3.2}, {"celsius": 300, "log10_per_second": {"r²SCAN+rVV10": 2.2, "rev-vdW-DF2": -0.5, "RPBE": -5.6}, "spread_in_decades": 2.7}, {"celsius": 400, "log10_per_second": {"r²SCAN+rVV10": 2.3, "rev-vdW-DF2": 0.1, "RPBE": -4.3}, "spread_in_decades": 2.2}]}, {"of": "From the path's start over the saddle. The molecule can desorb instead, so this doesn't rank gases by how readily they react.", "rates": [{"celsius": 100, "log10_per_second": {"r²SCAN+rVV10": 4.9, "rev-vdW-DF2": 2.4, "RPBE": null}, "spread_in_decades": 2.5}, {"celsius": 200, "log10_per_second": {"r²SCAN+rVV10": 6.5, "rev-vdW-DF2": 4.5, "RPBE": null}, "spread_in_decades": 2.0}, {"celsius": 300, "log10_per_second": {"r²SCAN+rVV10": 7.5, "rev-vdW-DF2": 5.9, "RPBE": null}, "spread_in_decades": 1.6}, {"celsius": 400, "log10_per_second": {"r²SCAN+rVV10": 8.3, "rev-vdW-DF2": 6.9, "RPBE": null}, "spread_in_decades": 1.4}]}, {"of": "Backwards from the path's end over the saddle.", "rates": [{"celsius": 100, "log10_per_second": {"r²SCAN+rVV10": -7.6, "rev-vdW-DF2": -4.9, "RPBE": -3.7}, "spread_in_decades": 2.7}, {"celsius": 200, "log10_per_second": {"r²SCAN+rVV10": -3.0, "rev-vdW-DF2": -0.9, "RPBE": 0.0}, "spread_in_decades": 2.1}, {"celsius": 300, "log10_per_second": {"r²SCAN+rVV10": 0.0, "rev-vdW-DF2": 1.7, "RPBE": 2.5}, "spread_in_decades": 1.7}, {"celsius": 400, "log10_per_second": {"r²SCAN+rVV10": 2.1, "rev-vdW-DF2": 3.6, "RPBE": 4.2}, "spread_in_decades": 1.5}]}]}, "notes": ["A separate search over sites and conformers found no product of this equation alone that lies more than 0.05 eV below this path's."], "states": {"about": "All of these are r²SCAN+rVV10's, unless a key names another method. An atom's number is its place in the cell, and a bonded neighbour is any atom within about 1.3 times the sum of the covalent radii, which at a saddle can be a mere contact. Energies count from the surface before the step, with any arriving gas far away. An imaginary wavenumber is from DFT's curvature along a direction that the optimiser's model gave, so its size is a lower limit. Stiff vibrations are the harmonic ones above 1300 cm⁻¹, of the atoms around the reacting bonds alone. Atoms' moments are Hirshfeld's. Where a molecule has no bound empty level, its LUMO is a state of its box. A d band's centre is taken from 10 eV below the Fermi level to 5 eV above. The dipole is the whole cell's, and is positive where its positive end is on top.", "in_order": [{"state": "the surface before the step", "is": "a minimum", "bonded_neighbours_Å": {"Co52": "9 Co at 2.39 to 2.46", "Co64": "9 Co at 2.39 to 2.46"}, "bader_charges_e": {"Co52": -0.02, "Co64": -0.02}, "moments_muB": {"cell": 114.57, "Co52": 1.8, "Co64": 1.8}, "work_function_eV": 5.11, "d_band_centres_from_the_fermi_level_eV": {"Co52": -1.72, "Co64": -1.72}, "cell's_moment_by_method_muB": {"r²SCAN+rVV10": 114.6, "rev-vdW-DF2": 106.6, "RPBE": 107.5}, "dipole_e_Å": 0.02}, {"state": "the arriving gas", "is": "a molecule of H₂O", "lengths_Å": {"H66–O65": 0.96}, "stiff_vibrations_per_cm": [1642, 3811, 3913], "bonded_neighbours_Å": {"O65": "H66 0.96, H67 0.96", "H66": "O65 0.96"}, "bader_charges_e": {"O65": -1.13, "H66": 0.57}, "homo_lumo_gap_eV": {"r²SCAN+rVV10": 7.22}}, {"state": "the path's start", "is": "a minimum", "energy_eV": -0.54, "lengths_Å": {"H66–O65": 0.97, "H66–Co52": 3.76, "O65–Co64": 2.17}, "stiff_vibrations_per_cm": [1605, 3685, 3787], "bonded_neighbours_Å": {"Co52": "9 Co at 2.38 to 2.48", "Co64": "O65 2.17, 9 Co at 2.48 to 2.49", "O65": "H67 0.97, H66 0.97, Co64 2.17", "H66": "O65 0.97"}, "bader_charges_e": {"Co52": -0.01, "Co64": 0.16, "O65": -1.17, "H66": 0.59, "sum over the atoms from the gas": 0.02}, "moments_muB": {"cell": 114.6, "Co52": 1.81, "Co64": 1.81, "O65": 0.0, "H66": -0.01}, "work_function_eV": 4.43, "dipole_e_Å": 0.34}, {"state": "the saddle", "is": "a saddle", "energy_eV": 0.2, "lengths_Å": {"H66–O65": 1.24, "H66–Co52": 1.9, "O65–Co64": 2.18}, "imaginary_wavenumber_per_cm": 1213, "stiff_vibrations_per_cm": [1312, 3718], "bonded_neighbours_Å": {"Co52": "O65 2.19, 9 Co at 2.39 to 2.65", "Co64": "O65 2.18, 9 Co at 2.39 to 2.65", "O65": "H67 0.97, H66 1.24, Co49 2.18, Co64 2.18, Co52 2.19", "H66": "O65 1.24"}, "bader_charges_e": {"Co52": 0.11, "Co64": 0.11, "O65": -1.18, "H66": 0.22, "sum over the atoms from the gas": -0.36}, "moments_muB": {"cell": 114.9, "Co52": 1.8, "Co64": 1.8, "O65": 0.03, "H66": -0.03}, "work_function_eV": 4.4, "dipole_e_Å": 0.35, "other_bonds_since_the_reactants": "Co49–O65 formed"}, {"state": "the path's end", "is": "a minimum", "energy_eV": -1.45, "lengths_Å": {"H66–O65": 2.71, "H66–Co52": 1.79, "O65–Co64": 1.98}, "stiff_vibrations_per_cm": [3817], "bonded_neighbours_Å": {"Co52": "H66 1.79, O65 2.02, 9 Co at 2.43 to 2.58", "Co64": "O65 1.98, 9 Co at 2.41 to 2.58", "O65": "H67 0.96, Co49 1.96, Co64 1.98, Co52 2.02", "H66": "Co51 1.70, Co63 1.76, Co52 1.79"}, "bader_charges_e": {"Co52": 0.29, "Co64": 0.2, "O65": -1.23, "H66": -0.36, "sum over the atoms from the gas": -0.98}, "moments_muB": {"cell": 115.2, "Co52": 1.86, "Co64": 1.85, "O65": 0.11, "H66": 0.0}, "work_function_eV": 4.56, "dipole_e_Å": 0.28, "other_bonds_since_the_reactants": "Co49–O65, Co51–H66, Co52–O65 and Co63–H66 formed"}]}, "structures": {"about": "Positions in Å of the reacting groups and the atoms that hold them, with the vacuum along +z. The slab is periodic in its plane, so two bonded atoms may be printed a cell apart. The minima and saddles are r²SCAN+rVV10's.", "the path's start": "Co49 -3.70 9.26 11.98; Co51 -1.24 4.98 11.99; Co52 -2.45 7.11 11.97; Co63 -3.69 4.96 11.97; Co64 -4.93 7.11 12.12; O65 -4.92 7.11 14.30; H66 -5.03 6.18 14.55; H67 -5.74 7.55 14.56", "the saddle": "Co49 -3.70 9.26 12.09; Co51 -1.23 4.97 11.98; Co52 -2.37 7.09 12.03; Co63 -3.70 4.98 12.04; Co64 -5.02 7.09 12.03; O65 -3.70 7.73 13.64; H66 -3.70 6.55 13.28; H67 -3.74 7.80 14.61", "the path's end": "Co49 -3.70 9.31 12.06; Co51 -1.22 4.97 12.01; Co52 -2.41 7.09 12.13; Co63 -3.70 4.93 12.01; Co64 -4.99 7.09 12.07; O65 -3.76 7.89 13.40; H66 -2.42 5.55 13.06; H67 -3.79 7.90 14.36"}, "run_times": ["search for the step's paths with the learned potential PET-MAD and D3(BJ) (67 atoms): 1,193 s on 16 vCPUs (AMD EPYC).", "first guesses at the step's saddles with the learned potential PET-MAD and D3(BJ) (67 atoms): 197 s on 16 vCPUs (AMD EPYC).", "searches for saddles and their ends with a learned potential, and not DFT, 3 runs (67 atoms): 13 to 66 s each on one shared H100.", "turning groups about their bonds, with no energies: 2 s on 4 vCPUs (AMD EPYC).", "relaxations with a learned potential, and not DFT, 2 runs (67 atoms): 15 to 25 s each on one shared H100.", "checks of the proposed structures with the learned potential PET-MAD and D3(BJ), 2 runs (67 atoms): 18 to 83 s each on 8 vCPUs (Intel Xeon).", "r²SCAN+rVV10 relaxation in our DFT code, with the learned potential PET-OMat choosing the steps (64 atoms): 409 s on 16 vCPUs (AMD EPYC).", "r²SCAN+rVV10 single point in our DFT code, with a search for lower electronic states, 10 runs (64 to 67 atoms): 272 to 633 s each on 16 vCPUs (AMD EPYC, AMD EPYC 9755, Intel Xeon).", "r²SCAN+rVV10 relaxation of a molecule in our DFT code, with the learned potential PET-MAD choosing the steps (3 atoms): 12 s on 8 vCPUs (AMD EPYC).", "r²SCAN+rVV10 single point of a molecule in our DFT code, with a search for lower electronic states (3 atoms): 15 s on 8 vCPUs (AMD EPYC).", "r²SCAN+rVV10 search for saddles and their ends in our DFT code, with the learned potential PET-MAD choosing the steps (67 atoms): 17,040 s on 16 vCPUs (Intel Xeon).", "r²SCAN+rVV10 relaxation in our DFT code, with the learned potential PET-MAD choosing the steps, 6 runs (67 atoms): 467 to 2,136 s each on 16 vCPUs (AMD EPYC, Intel Xeon).", "search for the lowest product with the learned potential PET-MAD and D3(BJ) (67 atoms): 231 s on 16 vCPUs (AMD EPYC).", "rev-vdW-DF2 single point of a molecule in our DFT code, with a search for lower electronic states (3 atoms): 11 s on 8 vCPUs (AMD EPYC).", "RPBE single point of a molecule in our DFT code, with a search for lower electronic states (3 atoms): 6 s on 8 vCPUs (AMD EPYC).", "rev-vdW-DF2 single point in our DFT code, with a search for lower electronic states (64 atoms): 475 s on 16 vCPUs (Intel Xeon).", "RPBE single point in our DFT code, with a search for lower electronic states (64 atoms): 512 s on 16 vCPUs (Intel Xeon).", "rev-vdW-DF2 single points on 3 structures in our DFT code, with a search for lower electronic states (67 atoms): 1,234 s on 16 vCPUs (Intel Xeon).", "RPBE single points on 3 structures in our DFT code, with a search for lower electronic states (67 atoms): 375 s on 16 vCPUs (AMD EPYC).", "r²SCAN+rVV10 force constants by finite differences in our DFT code, 4 runs (64 to 67 atoms): 1,180 to 3,139 s each on 16 vCPUs (Intel Xeon, Intel Xeon Platinum 8488C).", "r²SCAN+rVV10 force constants by finite differences in our DFT code (3 atoms): 35 s on 8 vCPUs (AMD EPYC)."]}